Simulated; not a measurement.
{"series": "The ions of HfCl₂₋ₙ(OEt)ₙ, in the gas", "what_changes": "the number of Cl ligands that OEt replaces, n", "about": "These values are gathered from the members' own records, and the series may have further members that aren't given here. A pair of members is compared in the methods that have both. The methods disagree on it if two put it in opposite orders, each by more than any stated margin, and it's otherwise too close to tell if one is within that margin. Signs are counted likewise. A percentage is null where the mean size is within the margin. Agreement between methods doesn't show that they're right.", "quantities": [{"quantity": "the vertical ionisation energy, in eV", "methods_and_checks": ["Single points in PySCF, in a triple-zeta basis with diffuse functions (quadruple zeta for CCSD(T)), on ωB97X-D3(BJ) structures, with a shared spin–orbit shift and, unless the value is vertical, zero-point energy. A member may never have been made. The check that follows covers only the members that are marked as within it. On 24 measured vertical ionisation energies of transition metals' compounds (d⁰ and d¹⁰ halides and oxides, metallocenes and two carbonyls), ωB97M-V is off by a mean of 0.22 eV (2.3%), which passes the limit of 5% that was set beforehand, as do its trends."], "members": [{"member": "HfCl2", "note": "In the reference determinant of CCSD(T), HfCl2 is a mixture of spins (⟨S²⟩ is 0.51, against 0.00 for a pure singlet), which makes CCSD(T) and B2GP-PLYP-D3(BJ) less sure.", "ωB97M-V": 8.28, "PBE0-D3(BJ)": 8.09, "r²SCAN-D4": 8.15, "B2GP-PLYP-D3(BJ)": 8.03, "CCSD(T)": 8.15}, {"member": "HfCl(OEt)", "ωB97M-V": 7.41, "PBE0-D3(BJ)": 7.13, "r²SCAN-D4": 7.2, "B2GP-PLYP-D3(BJ)": 7.22, "CCSD(T)": 7.39}, {"member": "Hf(OEt)2", "ωB97M-V": 6.55, "PBE0-D3(BJ)": 6.28, "r²SCAN-D4": 6.09, "B2GP-PLYP-D3(BJ)": 6.37, "CCSD(T)": 6.56}], "agreement": {"margin": 0.05, "all methods": {"on_each_member's_sign": {"agree": 3, "disagree": 0}, "on_each_pair's_order": {"agree": 3, "disagree": 0}}, "PBE0-D3(BJ) against ωB97M-V": {"on_each_member's_sign": {"agree": 3, "disagree": 0}, "on_each_pair's_order": {"agree": 3, "disagree": 0}, "mean_difference": -0.247, "mean_absolute_difference_as_percent_of_the_mean_size": 3.3, "mean_absolute_difference_in_changes_between_members_as_percent_of_their_mean_size": 5.2}, "r²SCAN-D4 against ωB97M-V": {"on_each_member's_sign": {"agree": 3, "disagree": 0}, "on_each_pair's_order": {"agree": 3, "disagree": 0}, "mean_difference": -0.267, "mean_absolute_difference_as_percent_of_the_mean_size": 3.6, "mean_absolute_difference_in_changes_between_members_as_percent_of_their_mean_size": 19.1}, "B2GP-PLYP-D3(BJ) against ωB97M-V": {"on_each_member's_sign": {"agree": 3, "disagree": 0}, "on_each_pair's_order": {"agree": 3, "disagree": 0}, "mean_difference": -0.207, "mean_absolute_difference_as_percent_of_the_mean_size": 2.8, "mean_absolute_difference_in_changes_between_members_as_percent_of_their_mean_size": 4.0}, "CCSD(T) against ωB97M-V": {"on_each_member's_sign": {"agree": 3, "disagree": 0}, "on_each_pair's_order": {"agree": 3, "disagree": 0}, "mean_difference": -0.0467, "mean_absolute_difference_as_percent_of_the_mean_size": 0.7, "mean_absolute_difference_in_changes_between_members_as_percent_of_their_mean_size": 8.1}}}, {"quantity": "the adiabatic ionisation energy, in eV", "methods_and_checks": ["Single points in PySCF, in a triple-zeta basis with diffuse functions (quadruple zeta for CCSD(T)), on ωB97X-D3(BJ) structures, with a shared spin–orbit shift and, unless the value is vertical, zero-point energy. A member may never have been made. Each ion has the lowest form that any start reached. Other isomers weren't searched for, and may lie lower. The check that follows covers only the members that are marked as within it. On 23 measured adiabatic ionisation energies of transition metals' compounds (small oxides, carbonyls, Cp compounds and three monofluorides), ωB97M-V is off by a mean of 0.22 eV (2.9%), which passes the limit of 5% that was set beforehand, as do its trends."], "members": [{"member": "HfCl2", "note": "In the reference determinant of CCSD(T), HfCl2 is a mixture of spins (⟨S²⟩ is 0.51, against 0.00 for a pure singlet), which makes CCSD(T) and B2GP-PLYP-D3(BJ) less sure.", "ωB97M-V": 7.66, "PBE0-D3(BJ)": 7.4, "r²SCAN-D4": 7.34, "B2GP-PLYP-D3(BJ)": 7.46, "CCSD(T)": 7.61}, {"member": "HfCl(OEt)", "ωB97M-V": 6.89, "PBE0-D3(BJ)": 6.54, "r²SCAN-D4": 6.51, "B2GP-PLYP-D3(BJ)": 6.73, "CCSD(T)": 6.93}, {"member": "Hf(OEt)2", "ωB97M-V": 6.21, "PBE0-D3(BJ)": 5.91, "r²SCAN-D4": 5.68, "B2GP-PLYP-D3(BJ)": 6.04, "CCSD(T)": 6.25}], "agreement": {"margin": 0.05, "all methods": {"on_each_member's_sign": {"agree": 3, "disagree": 0}, "on_each_pair's_order": {"agree": 3, "disagree": 0}}, "PBE0-D3(BJ) against ωB97M-V": {"on_each_member's_sign": {"agree": 3, "disagree": 0}, "on_each_pair's_order": {"agree": 3, "disagree": 0}, "mean_difference": -0.303, "mean_absolute_difference_as_percent_of_the_mean_size": 4.4, "mean_absolute_difference_in_changes_between_members_as_percent_of_their_mean_size": 6.2}, "r²SCAN-D4 against ωB97M-V": {"on_each_member's_sign": {"agree": 3, "disagree": 0}, "on_each_pair's_order": {"agree": 3, "disagree": 0}, "mean_difference": -0.41, "mean_absolute_difference_as_percent_of_the_mean_size": 5.9, "mean_absolute_difference_in_changes_between_members_as_percent_of_their_mean_size": 14.5}, "B2GP-PLYP-D3(BJ) against ωB97M-V": {"on_each_member's_sign": {"agree": 3, "disagree": 0}, "on_each_pair's_order": {"agree": 3, "disagree": 0}, "mean_difference": -0.177, "mean_absolute_difference_as_percent_of_the_mean_size": 2.6, "mean_absolute_difference_in_changes_between_members_as_percent_of_their_mean_size": 2.8}, "CCSD(T) against ωB97M-V": {"on_each_member's_sign": {"agree": 3, "disagree": 0}, "on_each_pair's_order": {"agree": 3, "disagree": 0}, "mean_difference": 0.01, "mean_absolute_difference_as_percent_of_the_mean_size": 0.6, "mean_absolute_difference_in_changes_between_members_as_percent_of_their_mean_size": 6.2}}}, {"quantity": "the adiabatic electron affinity, in eV", "methods_and_checks": ["Single points in PySCF, in a triple-zeta basis with diffuse functions (quadruple zeta for CCSD(T)), on ωB97X-D3(BJ) structures, with a shared spin–orbit shift and, unless the value is vertical, zero-point energy. A member may never have been made. Each ion has the lowest form that any start reached. Other isomers weren't searched for, and may lie lower. The check that follows covers only the members that are marked as within it. On 36 measured adiabatic electron affinities of transition metals' compounds (mostly oxides and carbonyls, with only two halides), ωB97M-V is off by a mean of 0.20 eV (9.8%), which passes the limit of 12% that was set beforehand, as do its trends."], "members": [{"member": "HfCl2", "note": "In the reference determinant of CCSD(T), HfCl2 is a mixture of spins (⟨S²⟩ is 0.51, against 0.00 for a pure singlet), which makes CCSD(T) and B2GP-PLYP-D3(BJ) less sure.", "ωB97M-V": 1.25, "PBE0-D3(BJ)": 1.28, "r²SCAN-D4": 1.24, "B2GP-PLYP-D3(BJ)": 1.35, "CCSD(T)": 1.35}, {"member": "HfCl(OEt)", "ωB97M-V": 0.66, "PBE0-D3(BJ)": 0.8, "r²SCAN-D4": 0.77, "B2GP-PLYP-D3(BJ)": 0.68, "CCSD(T)": 0.68}, {"member": "Hf(OEt)2", "ωB97M-V": 0.1, "PBE0-D3(BJ)": 0.22, "r²SCAN-D4": 0.43, "B2GP-PLYP-D3(BJ)": 0.09, "CCSD(T)": 0.11}], "agreement": {"margin": 0.05, "all methods": {"on_each_member's_sign": {"agree": 3, "disagree": 0}, "on_each_pair's_order": {"agree": 3, "disagree": 0}}, "PBE0-D3(BJ) against ωB97M-V": {"on_each_member's_sign": {"agree": 3, "disagree": 0}, "on_each_pair's_order": {"agree": 3, "disagree": 0}, "mean_difference": 0.0967, "mean_absolute_difference_as_percent_of_the_mean_size": 14.4, "mean_absolute_difference_in_changes_between_members_as_percent_of_their_mean_size": 9.6}, "r²SCAN-D4 against ωB97M-V": {"on_each_member's_sign": {"agree": 3, "disagree": 0}, "on_each_pair's_order": {"agree": 3, "disagree": 0}, "mean_difference": 0.143, "mean_absolute_difference_as_percent_of_the_mean_size": 22.4, "mean_absolute_difference_in_changes_between_members_as_percent_of_their_mean_size": 29.6}, "B2GP-PLYP-D3(BJ) against ωB97M-V": {"on_each_member's_sign": {"agree": 3, "disagree": 0}, "on_each_pair's_order": {"agree": 3, "disagree": 0}, "mean_difference": 0.0367, "mean_absolute_difference_as_percent_of_the_mean_size": 6.5, "mean_absolute_difference_in_changes_between_members_as_percent_of_their_mean_size": 9.6}, "CCSD(T) against ωB97M-V": {"on_each_member's_sign": {"agree": 3, "disagree": 0}, "on_each_pair's_order": {"agree": 3, "disagree": 0}, "mean_difference": 0.0433, "mean_absolute_difference_as_percent_of_the_mean_size": 6.5, "mean_absolute_difference_in_changes_between_members_as_percent_of_their_mean_size": 7.8}}}, {"quantity": "the peak of the total cross section for ionisation by electrons, in Å²", "methods_and_checks": ["The binary-encounter-Bethe (BEB) model, on PySCF's Hartree–Fock orbitals with its threshold moved to DFT's ionisation energy, or on G₀W₀'s levels from ωB97X-D3(BJ). Both have core potentials beyond Ne. On 1 measured peak cross section of a transition metal's compound, BEB on Hartree–Fock's levels is off by 0.30 Å² (2.0%), but that is too few to judge."], "members": [{"member": "HfCl2", "note": "In the reference determinant of CCSD(T), HfCl2 is a mixture of spins (⟨S²⟩ is 0.51, against 0.00 for a pure singlet), which makes CCSD(T) and B2GP-PLYP-D3(BJ) less sure.", "BEB on Hartree–Fock's levels": 11.0, "BEB on G₀W₀'s levels": 12.1}, {"member": "HfCl(OEt)", "BEB on Hartree–Fock's levels": 14.5, "BEB on G₀W₀'s levels": 16.4}, {"member": "Hf(OEt)2", "BEB on Hartree–Fock's levels": 18.5, "BEB on G₀W₀'s levels": 21.1}], "agreement": {"BEB on G₀W₀'s levels against BEB on Hartree–Fock's levels": {"on_each_member's_sign": {"agree": 3, "disagree": 0}, "on_each_pair's_order": {"agree": 3, "disagree": 0}, "mean_difference": 1.87, "mean_absolute_difference_as_percent_of_the_mean_size": 12.7, "mean_absolute_difference_in_changes_between_members_as_percent_of_their_mean_size": 20.0}}}, {"quantity": "the mean static electronic polarisability, in Å³", "methods_and_checks": ["ωB97M-V without its VV10 term, in PySCF, with all electrons in x2c-TZVPPall and diffuse functions. The polarisability is the electronic part alone, from the dipole in small static fields. The check that follows covers only the members that are marked as within it. On 16 measured polarisabilities (of hydrides, halides, three metallocenes and OsO4), ωB97M-V is off by a mean of 0.31 Å³ (3.6%), which passes the limit of 6% that was set beforehand, as do its trends."], "members": [{"member": "HfCl2", "note": "In the reference determinant of CCSD(T), HfCl2 is a mixture of spins (⟨S²⟩ is 0.51, against 0.00 for a pure singlet), which makes CCSD(T) and B2GP-PLYP-D3(BJ) less sure.", "ωB97M-V": 12.6}, {"member": "HfCl(OEt)", "ωB97M-V": 16.2}, {"member": "Hf(OEt)2", "ωB97M-V": 20.1}]}]}